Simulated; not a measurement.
{"formula": "Co2PtSn4", "space_group": "R-3m", "property": "relaxed structure and formation energy", "method": {"name": "r²SCAN", "program": "dft", "known_error": "On magnetic metals in our tests, it missed measured formation enthalpies by 0.08 eV per atom and volumes by 2% on average. Its competing phases and elements may have used any of our builds. Put on one zero, their energies agreed within 0.13 meV per atom in nine of ten, but about one magnetic run in fifty ended in another state."}, "notes": ["A learned potential took the relaxation's first steps, and DFT finished it. No distortion of lower symmetry was looked for, except any that an order of spins or orbitals brings, so the crystal may be unstable against one.", "The values with spin–orbit coupling rest on a further run, with no atom moved and the spins started along c. All the others leave it out.", "The hull is built from a list of measured and predicted phases of these elements, in the same method. Most of those were relaxed by a learned potential and then loosely by DFT, which in a few left the potential's cell as it was.", "In our tests the cohesive energies of 22 transition metals missed by 0.4 eV per atom on average, and a compound carries its elements' errors in proportion.", "The states at the Fermi level are averaged over about 0.1 eV.", "A label such as Sn1 counts that element's sites, in the structure's order.", "The formation energy is relative to ferromagnetic fcc Co (lower in r²SCAN than its usual form), fcc Pt and grey Sn.", "Our list of phases has no other structure of this formula, so none was compared.", "r²SCAN puts the magnetic metals Cr, Fe and Co too low in energy beside many of their compounds, so one that has been made can seem unstable, most of all where that element is among its competing phases. In our tests, the formation energies of CoSb, Co₂P, Zr₂Co, HfCo₂, FeGe, FeSi and Cr₃Si lay about 0.1 to 0.2 eV per atom above measured ones, but those of Pt's alloys with Cr or Fe (CrPt₃, FePt, FePt₃ and Fe₃Pt) lay about as far below. r²SCAN puts grey tin, the reference for Sn, about 0.1 eV per atom too far below white tin, the metal (against the real difference in Mehl et al., arXiv:2010.07168). So a metal's formation energy can be about 0.1 eV too high for each Sn atom, as our fit to measured intermetallics also finds, with a wide scatter. That changes its energy above the hull only where elemental Sn is a competing phase."], "caution": "Some of these results are doubtful; see the notes after them.", "values": {"formation_energy_eV_per_atom": -0.1, "energy_above_hull_meV_per_atom": 88, "cohesive_energy_eV_per_atom": 4.13, "band_gap_eV": 0.0, "states_at_fermi_level_per_eV_per_atom": 0.52, "unenhanced_sommerfeld_coefficient_mJ_per_K2_per_mol_of_atoms": 1.22, "density_g_per_cm3": 9.91, "volume_Å3_per_atom": 18.87, "magnetic_order": "antiferromagnetic", "kind_of_order_is_decided_in_this_method": false, "net_moment_μB_per_formula_unit": 0.0, "formation_energy_with_spin_orbit_eV_per_atom": -0.091, "band_gap_with_spin_orbit_eV": 0.0, "states_at_fermi_level_with_spin_orbit_per_eV_per_atom": 0.52, "dimensions_of_bonding": 3, "is_polar": false, "nearest_neighbours_Å": {"Co–Sn": 2.57, "Co–Pt": 2.66}, "neighbours": {"Co": "7 Sn (3 at 2.57, 3 at 2.68 and 1 at 2.76 Å) and 1 Pt at 2.66 Å", "Pt": "2 Co at 2.66 Å and 6 Sn at 2.75 Å", "Sn1": "4 Co (3 at 2.57 and 1 at 2.76 Å) and 6 Sn (3 at 2.95 and 3 at 3.28 Å)", "Sn2": "3 Co at 2.68 Å, 3 Pt at 2.75 Å and 3 Sn at 3.28 Å"}, "lowest_mixture_of_other_formulas": [{"formula": "PtSn2", "space_group": "Fm-3m", "share_of_atoms": 0.429, "formation_energy_eV_per_atom": -0.438, "structure_is_from": "the Materials Project"}, {"formula": "Co", "share_of_atoms": 0.286}, {"formula": "Sn", "share_of_atoms": 0.286}], "energy_above_that_mixture_meV_per_atom": 88}, "structure": {"cell": {"a": 4.098, "c": 27.235}, "sites": [["Co", "6c", 0, 0, 0.0975], ["Pt", "3a", 0, 0, 0], ["Sn", "6c", 0, 0, 0.199], ["Sn", "6c", 0, 0, 0.3845]], "relaxed_in": "r²SCAN", "before_relaxation": {"source": "a calculated one from the Alexandria database", "space_group": "R-3m", "cell": {"a": 4.13, "c": 27.455}, "sites": [["Co", "6c", 0, 0, 0.0975], ["Pt", "3a", 0, 0, 0], ["Sn", "6c", 0, 0, 0.1992], ["Sn", "6c", 0, 0, 0.3845]]}}, "notes_on_the_results": {"notes": ["The magnetic order is undecided, since the lowest states are too close to rank with confidence. Only some starts reach its moments, and DFT often gives such a metal moments that the real one lacks, so this one's may not be real.", "In its magnetic order, a distortion strains the crystal by up to 0.2%, which is averaged out in the structure that is given."]}, "run_times": {"relaxation_and_ground_state": ["The learned potential PET-OMat, first guess at the structure, which DFT may not use (7 atoms): 11 s on 4 vCPUs (Intel Xeon).", "r²SCAN single point, 12 runs: from 7 s (7 atoms, 338 k-points, light settings) to 37 s (14 atoms, 169 k-points, spin-polarised, light settings) on 4 vCPUs, summing to 3.0 min.", "r²SCAN single point, 5 runs (14 atoms, spin-polarised): from 18 s (196 k-points, light settings) to 43 s (392 k-points) on 16 vCPUs, summing to 2.2 min.", "r²SCAN relaxation, 3 runs (392 k-points): from 7 s (7 atoms, 5 steps) to 99 s (14 atoms, spin-polarised, 6 steps) on 16 vCPUs, summing to 1.9 min.", "r²SCAN single point with band energies (14 atoms, 392 k-points, bands at 252 k-points, spin-polarised): 80 s on 16 vCPUs (AMD EPYC).", "r²SCAN single point with density of states (14 atoms, 72 k-points, 576-point k-mesh for the density of states, spin-polarised): 32 s on 16 vCPUs (AMD EPYC).", "r²SCAN+SOC single point with density of states (14 atoms, 72 k-points, 576-point k-mesh for the density of states): 1.9 min on 16 vCPUs (AMD EPYC).", "Together these used 2.3 vCPU-hours."]}}